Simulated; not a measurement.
{"formula": "RhPdPt2", "space_group": "R-3m", "property": "relaxed structure and formation energy", "method": {"name": "r²SCAN", "program": "dft", "known_error": "On alloys and other crystals with few anions or none in our tests, it missed measured formation enthalpies by 0.05 eV per atom and volumes by 1.5% on average. Its competing phases and elements may have used any of our builds. Put on one zero, their energies agreed within 0.13 meV per atom in nine of ten, but about one magnetic run in fifty ended in another state."}, "notes": ["A learned potential took the relaxation's first steps, and DFT finished it. No distortion of lower symmetry was looked for, except any that an order of spins or orbitals brings, so the crystal may be unstable against one.", "The values with spin–orbit coupling rest on a further run, with no atom moved and the spins started along c. All the others leave it out.", "The hull is built from a list of measured and predicted phases of these elements, in the same method. Most of those were relaxed by a learned potential and then loosely by DFT, which in a few left the potential's cell as it was.", "In our tests the cohesive energies of 22 transition metals missed by 0.4 eV per atom on average, and a compound carries its elements' errors in proportion.", "The states at the Fermi level are averaged over about 0.1 eV.", "The formation energy is relative to fcc Rh, fcc Pd (ferromagnetic in r²SCAN, unlike the real metal; the moments lower that metal by about 10 meV per Pd atom) and fcc Pt.", "Our list of phases has no other structure of this formula, so none was compared.", "The magnetic orders were compared without spin–orbit coupling, which is strong on Rh, and can change which is lowest.", "r²SCAN can give a metal moments that are too large, or that the real one lacks, and can choose the wrong order."], "structure": {"cell": {"a": 2.757, "c": 27.186}, "sites": [["Rh", "3a", 0, 0, 0], ["Pd", "3b", 0, 0, 0.5], ["Pt", "6c", 0, 0, 0.2515]], "relaxed_in": "r²SCAN", "before_relaxation": {"source": "a calculated one from the Alexandria database", "space_group": "R-3m", "cell": {"a": 2.782, "c": 27.195}, "sites": [["Rh", "3a", 0, 0, 0], ["Pd", "3b", 0, 0, 0.5], ["Pt", "6c", 0, 0, 0.2512]]}}, "values": {"formation_energy_eV_per_atom": -0.028, "energy_above_hull_meV_per_atom": 6, "cohesive_energy_eV_per_atom": 5.25, "band_gap_eV": 0.0, "states_at_fermi_level_per_eV_per_atom": 1.17, "unenhanced_sommerfeld_coefficient_mJ_per_K2_per_mol_of_atoms": 2.75, "density_g_per_cm3": 16.69, "volume_Å3_per_atom": 14.91, "magnetic_order": "ferromagnetic", "kind_of_order_is_decided_in_this_method": true, "net_moment_μB_per_formula_unit": 2.28, "formation_energy_with_spin_orbit_eV_per_atom": -0.032, "band_gap_with_spin_orbit_eV": 0.0, "states_at_fermi_level_with_spin_orbit_per_eV_per_atom": 1.22, "dimensions_of_bonding": 3, "is_polar": false, "nearest_neighbours_Å": {"Rh–Pt": 2.74, "Pd–Pd": 2.76}, "neighbours": {"Rh": "6 Pt at 2.74 Å and 6 Rh at 2.76 Å [cuboctahedron]", "Pd": "6 Pd at 2.76 Å and 6 Pt at 2.80 Å [cuboctahedron]", "Pt": "3 Rh at 2.74 Å, 6 Pt at 2.76 Å and 3 Pd at 2.80 Å [cuboctahedron]"}, "lowest_mixture_of_other_formulas": [{"formula": "PdPt", "space_group": "R-3m", "share_of_atoms": 0.5, "formation_energy_eV_per_atom": -0.04, "structure_is_from": "the Materials Project"}, {"formula": "RhPt", "space_group": "I4_1/amd", "share_of_atoms": 0.5, "formation_energy_eV_per_atom": -0.029, "structure_is_from": "Alexandria"}], "energy_above_that_mixture_meV_per_atom": 6}, "run_times": {"relaxation_and_ground_state": ["The learned potential PET-MAD, first guess at the structure, which DFT may not use (4 atoms): 10 s on 4 vCPUs (AMD EPYC).", "r²SCAN single point, 9 runs: from 5 s (4 atoms, 169 k-points, spin-polarised) to 24 s (8 atoms, 392 k-points, spin-polarised, light settings) on 4 vCPUs, summing to 1.8 min.", "r²SCAN single point, 5 runs (spin-polarised): from 9 s (8 atoms, 392 k-points, light settings) to 23 s (8 atoms, 1,728 k-points) on 16 vCPUs (AMD EPYC), summing to 75 s.", "r²SCAN relaxation, 2 runs (4 atoms): 7 s (675 k-points, 5 steps) and 16 s (784 k-points, spin-polarised, 6 steps) on 4 vCPUs (AMD EPYC).", "r²SCAN relaxation, 6 runs: from 7 s (8 atoms, 400 k-points, spin-polarised, 5 steps) to 67 s (16 atoms, 160 k-points, spin-polarised, 6 steps) on 16 vCPUs, summing to 2.7 min.", "r²SCAN single point, 2 runs (8 atoms, 392 k-points, spin-polarised, light settings): 22 to 23 s each on 16 vCPUs (AMD EPYC).", "r²SCAN single point with band energies (4 atoms, 3,456 k-points, bands at 338 k-points, spin-polarised): 15 s on 16 vCPUs (AMD EPYC).", "r²SCAN single point with density of states (4 atoms, 2,646 k-points, spin-polarised): 15 s on 16 vCPUs (AMD EPYC).", "r²SCAN+SOC single point with density of states (4 atoms, 2,646 k-points): 27 s on 16 vCPUs (AMD EPYC).", "Together these used 1.7 vCPU-hours."]}}